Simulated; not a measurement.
{"material": "amorphous SiO₂/largely crystalline HfO₂ with an oxide layer of 50% Ce and 50% Li", "family": "dipole layers between amorphous silica and largely crystalline hafnia", "design": {"dopant": "Li", "codopant": "Ce", "share": 50}, "added_cations_1e14_per_cm2": {"Ce": 3.63, "Li": 3.63}, "method": "Learned potentials made this structure. NEP89 quenched the two films, and PET-MAD relaxed them, and then, with every mass set to 25 u, melted the middle of the stack at 5000 K, held it at 3200 K for 4.5 ps, cooled it to 1400 K in 9 ps and then to 100 K, and relaxed it. r²SCAN at 500 eV (PAW, Γ point, dipole correction) then relaxed it for up to 12 steps, towards 0.12 eV/Å. Atoms tagged 0 stayed where the potentials put them, and those tagged 2 moved as one body. The undoped stacks' and crystalline oxides' values were calculated beforehand in the DFT code, with the same PAW files. A threshold shift is the vacuum step of a blank, which is the same stack with a layer of HfO₂, less this stack's.", "check_against_measurements": "This method missed its check: for six elements, differences between mean shifts were 0.32 V off, where 0.25 was allowed and predicting no change gives 0.44. That supports a large change's direction, and not its size. The other quantities are unchecked. No measured shift was compared for Ce. No measured shift was compared for Li.", "limits": "There is no silicon channel, gate metal or fixed charge, and the layer was put at the interface by hand. The potentials have no explicit long-range electrostatics. PET-MAD's energies favour large dipoles more than r²SCAN's do, so it probably exaggerates differences between layers. The slab's free faces can set its gap. The melt's height is fixed by an assumed volume for each oxide, which the added thickness mostly repeats.", "note": "This is one small glass. Its step scatters from glass to glass by 0.6 to 1.2 V, depending on the layer, so only the mean of many is a prediction. A state's shares are as the DFT code divides it among the atoms, and another division would give other shares.", "zero_of_the_shifts": "The blank only adds HfO₂ to HfO₂, which should shift nothing, yet its vacuum step lies 0.26 ± 0.05 V from that of the stack with no layer, for an unknown cause. So the zero of these shifts is unsure by about that much, and those from the blank were mostly more negative than the measured ones.", "threshold_shift_of_all_cells_V": {"mean": -0.729, "standard_error": 0.064, "cells": 121, "mean_from_the_stack_with_no_layer": -0.467}, "r2SCAN": {"vacuum_step_hafnia_less_silica_eV": -1.153, "slab_gap_eV": 1.514, "highest_filled_state_shares": {"O": 0.71, "Si": 0.0, "Hf": 0.01, "Ce": 0.26, "Li": 0.02}, "lowest_empty_state_shares": {"O": 0.04, "Si": 0.0, "Hf": 0.0, "Ce": 0.96, "Li": 0.0}, "threshold_shift_V": -0.688, "largest_force_left_eV_per_angstrom": 0.104, "dopants": {"Ce": {"effective_coordination_number": 3.92, "oxygen_bond_angstrom": 2.154, "share_of_its_oxygens_on_Si": 0.35, "share_of_its_oxygens_on_Hf": 0.59}, "Li": {"effective_coordination_number": 3.35, "oxygen_bond_angstrom": 1.976, "share_of_its_oxygens_on_Si": 0.62, "share_of_its_oxygens_on_Hf": 0.54}}, "Si_O_Si_bridges": 39, "oxygens_on_one_Si": 18, "O_O_bonds": 0}, "structure_from_the_learned_potentials": {"cell_angstrom": [10.5, 10.5, 29.0], "elements": "O Si O Si O O Si Si O Si O Si O O O O Si O O O O Si Si O O O Si O O O O O Si O O O O Si O O O O Si O O Si Si Si O O O Si O O Si O O O O O O Si Si O O O O O Si Si Si Si O Hf O O Hf O O O Hf Hf O O O Hf O Hf O Hf O O Hf O O O O Hf O O O O O Hf Hf O O Hf Hf O O Hf Hf O Hf O O Hf O O O O O O O O Hf O Hf O Hf O O O O O O Hf O O O Hf Hf Hf O Ce O O Li O Li Ce O Li Ce O O Li O O Ce O", "tags": "001110000111110001010111100110010101011101101011111100110110000000000011112222222112121111212222121111112121222222222121111222211122121211112111111111111111111111", "positions_angstrom": [[10.264, 2.8, 5.647], [2.263, 7.018, 7.192], [10.496, 2.93, 16.551], [8.937, 8.226, 16.095], [3.29, 6.363, 11.14], [3.798, 2.827, 8.437], [10.419, 5.594, 7.687], [8.931, 3.667, 6.156], [3.517, 6.931, 6.189], [2.885, 4.89, 11.721], [4.871, 8.249, 12.988], [4.324, 2.513, 9.993], [0.053, 8.628, 16.167], [4.093, 8.762, 10.092], [2.628, 7.058, 8.772], [5.298, 7.05, 8.012], [6.586, 6.3, 8.605], [0.731, 0.286, 11.171], [7.691, 7.498, 8.67], [8.809, 6.372, 10.743], [1.378, 5.684, 7.008], [6.661, 2.823, 12.07], [5.474, 9.718, 12.739], [9.374, 2.457, 10.174], [7.8, 1.912, 15.762], [4.754, 1.205, 6.495], [3.985, 2.627, 6.832], [5.998, 10.035, 11.19], [7.579, 1.637, 12.636], [5.816, 10.239, 8.466], [1.142, 0.468, 6.277], [5.509, 3.179, 13.199], [9.658, 3.0, 8.717], [4.766, 0.418, 13.503], [2.437, 2.69, 6.284], [7.623, 4.115, 11.764], [10.167, 6.987, 8.464], [7.447, 5.652, 11.331], [4.0, 0.908, 10.114], [8.475, 7.382, 14.842], [7.506, 3.908, 5.37], [1.575, 8.377, 10.786], [4.982, 10.107, 9.925], [3.308, 9.922, 7.587], [3.361, 3.495, 10.898], [5.055, 7.336, 6.425], [0.594, 9.554, 10.168], [9.062, 7.452, 9.557], [6.367, 5.728, 10.092], [1.154, 0.305, 15.266], [9.575, 8.885, 10.146], [5.861, 5.165, 16.216], [1.452, 8.335, 6.684], [1.031, 9.946, 8.684], [2.928, 7.651, 10.224], [5.827, 2.647, 10.606], [5.306, 8.948, 6.202], [9.601, 10.069, 13.314], [5.202, 9.173, 15.912], [5.923, 6.235, 5.56], [10.247, 4.506, 8.869], [1.723, 9.815, 7.262], [6.281, 4.722, 6.131], [6.855, 5.044, 7.62], [4.933, 3.802, 6.203], [8.547, 2.899, 7.539], [9.44, 5.187, 6.466], [0.447, 2.175, 8.132], [0.943, 2.064, 6.563], [4.836, 10.209, 7.16], [4.246, 3.695, 14.082], [1.432, 9.161, 15.312], [0.089, 2.504, 13.273], [0.959, 9.306, 18.223], [0.671, 6.436, 23.567], [0.666, 8.878, 23.628], [9.421, 2.49, 23.206], [2.417, 6.485, 21.608], [4.167, 6.435, 23.565], [2.418, 1.238, 21.624], [2.417, 7.731, 23.197], [0.846, 4.114, 18.15], [2.491, 2.945, 17.691], [9.417, 9.21, 21.815], [4.794, 4.094, 15.568], [5.92, 2.49, 23.206], [5.62, 8.232, 18.445], [4.17, 9.58, 17.671], [2.852, 8.461, 18.921], [2.293, 6.654, 19.512], [5.915, 6.489, 21.607], [8.661, 7.557, 17.567], [0.67, 5.072, 22.09], [2.418, 3.956, 21.809], [7.669, 8.878, 23.63], [0.668, 3.634, 23.625], [9.555, 10.193, 18.226], [9.418, 7.734, 23.199], [7.696, 0.14, 19.992], [4.138, 5.743, 19.966], [7.603, 5.26, 19.955], [4.181, 2.832, 19.586], [4.149, 0.223, 19.777], [9.249, 6.45, 19.376], [4.168, 10.324, 22.106], [0.809, 0.019, 20.009], [9.421, 6.486, 21.611], [2.384, 1.757, 16.072], [7.669, 10.326, 22.109], [5.92, 3.96, 21.811], [7.67, 1.192, 23.583], [2.419, 2.487, 23.206], [0.668, 10.324, 22.107], [9.422, 3.956, 21.807], [7.672, 5.072, 22.088], [0.672, 1.19, 23.583], [4.166, 8.876, 23.627], [9.537, 1.192, 19.54], [4.17, 1.19, 23.582], [2.444, 8.889, 16.549], [7.372, 4.67, 15.994], [2.195, 0.433, 17.909], [5.608, 5.251, 17.824], [5.919, 9.214, 21.819], [7.672, 3.635, 23.621], [5.919, 1.242, 21.624], [5.918, 7.732, 23.197], [2.219, 5.546, 17.895], [7.531, 9.255, 18.375], [7.976, 9.549, 16.241], [4.168, 5.072, 22.09], [2.417, 9.21, 21.816], [8.176, 2.468, 18.659], [9.419, 1.236, 21.625], [0.416, 7.693, 19.259], [7.666, 6.437, 23.561], [3.032, 2.683, 14.435], [2.522, 1.604, 19.504], [0.643, 5.27, 19.973], [1.741, 8.482, 13.944], [4.168, 3.633, 23.622], [8.555, 3.411, 16.92], [6.582, 7.554, 14.133], [5.996, 6.484, 19.449], [6.11, 0.228, 17.876], [0.673, 2.564, 11.401], [9.525, 5.0, 17.916], [1.31, 4.636, 11.726], [8.044, 10.359, 12.049], [6.939, 6.459, 12.593], [0.778, 9.4, 12.694], [6.029, 0.451, 15.366], [5.555, 6.53, 15.442], [3.882, 4.39, 18.272], [9.404, 1.112, 14.399], [4.13, 0.955, 16.452], [3.594, 4.926, 13.195], [3.283, 7.513, 13.574], [0.607, 2.553, 19.476], [6.916, 9.542, 13.564], [5.924, 1.746, 19.425], [7.716, 7.792, 19.801]]}, "structure_after_r2SCAN": {"cell_angstrom": [10.5, 10.5, 29.0], "elements": "O Si O Si O O Si Si O Si O Si O O O O Si O O O O Si Si O O O Si O O O O O Si O O O O Si O O O O Si O O Si Si Si O O O Si O O Si O O O O O O Si Si O O O O O Si Si Si Si O Hf O O Hf O O O Hf Hf O O O Hf O Hf O Hf O O Hf O O O O Hf O O O O O Hf Hf O O Hf Hf O O Hf Hf O Hf O O Hf O O O O O O O O Hf O Hf O Hf O O O O O O Hf O O O Hf Hf Hf O Ce O O Li O Li Ce O Li Ce O O Li O O Ce O", "tags": "001110000111110001010111100110010101011101101011111100110110000000000011112222222112121111212222121111112121222222222121111222211122121211112111111111111111111111", "positions_angstrom": [[10.264, 2.8, 5.647], [2.263, 7.018, 7.192], [10.553, 3.122, 16.522], [8.808, 8.353, 16.099], [3.202, 6.359, 11.125], [3.798, 2.827, 8.437], [10.419, 5.594, 7.687], [8.931, 3.667, 6.156], [3.517, 6.931, 6.189], [2.799, 4.899, 11.725], [4.842, 8.366, 12.97], [4.244, 2.538, 10.007], [-0.098, 8.81, 16.163], [4.071, 8.771, 10.102], [2.628, 7.058, 8.772], [5.298, 7.05, 8.012], [6.586, 6.3, 8.605], [0.704, 0.318, 11.153], [7.691, 7.498, 8.67], [8.809, 6.362, 10.729], [1.378, 5.684, 7.008], [6.552, 2.892, 12.101], [5.424, 9.841, 12.706], [9.33, 2.463, 10.17], [7.743, 2.032, 15.651], [4.754, 1.205, 6.495], [3.985, 2.627, 6.832], [6.005, 10.057, 11.156], [7.459, 1.656, 12.549], [5.816, 10.239, 8.466], [1.142, 0.468, 6.277], [5.451, 3.169, 13.321], [9.658, 3.0, 8.717], [4.583, 0.537, 13.33], [2.437, 2.69, 6.284], [7.517, 4.197, 11.875], [10.167, 6.987, 8.464], [7.425, 5.712, 11.338], [3.991, 0.919, 10.11], [8.422, 7.496, 14.828], [7.506, 3.908, 5.37], [1.544, 8.398, 10.785], [4.957, 10.114, 9.907], [3.308, 9.922, 7.587], [3.256, 3.515, 10.882], [5.055, 7.336, 6.425], [0.568, 9.58, 10.162], [9.063, 7.454, 9.548], [6.355, 5.744, 10.097], [0.952, 0.464, 15.223], [9.55, 8.906, 10.111], [5.756, 5.356, 16.198], [1.452, 8.335, 6.684], [1.031, 9.946, 8.684], [2.893, 7.665, 10.223], [5.723, 2.744, 10.659], [5.306, 8.948, 6.202], [9.438, 9.977, 13.016], [4.958, 9.46, 15.905], [5.923, 6.235, 5.56], [10.247, 4.506, 8.869], [1.723, 9.815, 7.262], [6.281, 4.722, 6.131], [6.855, 5.044, 7.62], [4.933, 3.802, 6.203], [8.547, 2.899, 7.539], [9.44, 5.187, 6.466], [0.447, 2.175, 8.132], [0.943, 2.064, 6.563], [4.836, 10.209, 7.16], [4.156, 3.779, 14.119], [1.295, 9.353, 15.336], [-0.221, 2.396, 13.419], [0.759, 9.56, 18.224], [0.492, 6.736, 23.543], [0.487, 9.178, 23.604], [9.241, 2.79, 23.182], [2.238, 6.785, 21.584], [3.987, 6.735, 23.541], [2.239, 1.538, 21.6], [2.238, 8.031, 23.173], [0.727, 4.4, 18.16], [2.385, 3.232, 17.746], [9.238, 9.51, 21.791], [4.694, 4.26, 15.582], [5.741, 2.79, 23.182], [5.448, 8.51, 18.421], [3.979, 9.846, 17.706], [2.648, 8.779, 18.973], [2.116, 6.951, 19.503], [5.735, 6.789, 21.583], [8.491, 7.721, 17.56], [0.491, 5.372, 22.066], [2.239, 4.256, 21.785], [7.49, 9.178, 23.606], [0.489, 3.934, 23.6], [9.36, 10.45, 18.185], [9.238, 8.034, 23.174], [7.52, 0.427, 19.951], [3.967, 6.027, 19.936], [7.425, 5.525, 19.927], [4.057, 3.105, 19.612], [3.964, 0.517, 19.681], [9.08, 6.659, 19.332], [3.989, 10.624, 22.082], [0.607, 0.288, 19.996], [9.242, 6.786, 21.587], [1.987, 2.037, 16.118], [7.49, 10.626, 22.084], [5.74, 4.26, 21.787], [7.49, 1.492, 23.559], [2.239, 2.788, 23.182], [0.489, 10.624, 22.083], [9.243, 4.256, 21.783], [7.492, 5.372, 22.064], [0.492, 1.491, 23.559], [3.987, 9.176, 23.602], [9.378, 1.452, 19.512], [3.99, 1.49, 23.558], [2.267, 9.141, 16.612], [7.246, 4.794, 16.005], [1.837, 0.778, 17.881], [5.459, 5.542, 17.784], [5.74, 9.514, 21.795], [7.492, 3.935, 23.597], [5.74, 1.542, 21.6], [5.738, 8.032, 23.173], [2.072, 5.854, 17.88], [7.375, 9.512, 18.327], [7.837, 9.671, 16.183], [3.989, 5.372, 22.065], [2.238, 9.511, 21.791], [8.061, 2.68, 18.508], [9.24, 1.537, 21.601], [0.219, 7.945, 19.245], [7.487, 6.738, 23.537], [2.936, 2.782, 14.491], [2.345, 1.901, 19.476], [0.479, 5.544, 19.947], [1.685, 8.617, 14.014], [3.988, 3.933, 23.598], [8.539, 3.535, 16.762], [6.566, 7.705, 14.075], [5.828, 6.762, 19.422], [5.965, 0.503, 17.824], [0.482, 2.566, 11.621], [9.384, 5.176, 17.858], [1.236, 4.617, 11.86], [7.969, 10.49, 11.658], [6.947, 6.629, 12.539], [0.742, 9.407, 12.662], [5.596, 0.776, 15.31], [5.496, 6.704, 15.364], [3.734, 4.704, 18.282], [8.967, 0.811, 14.29], [3.844, 1.196, 16.541], [3.578, 4.966, 13.165], [3.292, 7.713, 13.771], [0.434, 2.835, 19.48], [6.798, 9.756, 13.639], [5.77, 2.009, 19.368], [7.556, 8.062, 19.757]]}, "run_times": ["melt and quench of 2 cells with the learned potential PET-MAD, 64 runs (162 atoms): 2,129 to 5,358 s each on 4 vCPUs (AMD EPYC, Intel Xeon).", "r²SCAN relaxation, 128 runs (162 atoms): 332 to 5,263 s each on 16 vCPUs (AMD EPYC, Intel Xeon).", "HSE06 single point, 4 runs (162 atoms): 456 to 1,578 s each on 16 vCPUs (AMD EPYC, Intel Xeon)."]}